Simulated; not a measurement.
{"material": "amorphous SiO₂/largely crystalline HfO₂ with an oxide layer of 75% Sn and 25% Ga", "family": "dipole layers between amorphous silica and largely crystalline hafnia", "design": {"dopant": "Sn", "codopant": "Ga", "share": 25}, "added_cations_1e14_per_cm2": {"Ga": 1.81, "Sn": 5.44}, "method": "Learned potentials made this structure. NEP89 quenched the two films, and PET-MAD relaxed them, and then, with every mass set to 25 u, melted the middle of the stack at 5000 K, held it at 3200 K for 4.5 ps, cooled it to 1400 K in 9 ps and then to 100 K, and relaxed it. r²SCAN at 500 eV (PAW, Γ point, dipole correction) then relaxed it for up to 12 steps, towards 0.12 eV/Å. Atoms tagged 0 stayed where the potentials put them, and those tagged 2 moved as one body. The undoped stacks' and crystalline oxides' values were calculated beforehand in the DFT code, with the same PAW files. A threshold shift is the vacuum step of a blank, which is the same stack with a layer of HfO₂, less this stack's.", "check_against_measurements": "This method missed its check: for six elements, differences between mean shifts were 0.32 V off, where 0.25 was allowed and predicting no change gives 0.44. That supports a large change's direction, and not its size. The other quantities are unchecked. No measured shift was compared for Ga. No measured shift was compared for Sn.", "limits": "There is no silicon channel, gate metal or fixed charge, and the layer was put at the interface by hand. The potentials have no explicit long-range electrostatics. PET-MAD's energies favour large dipoles more than r²SCAN's do, so it probably exaggerates differences between layers. The slab's free faces can set its gap. The melt's height is fixed by an assumed volume for each oxide, which the added thickness mostly repeats.", "note": "This is one small glass. Its step scatters from glass to glass by 0.6 to 1.2 V, depending on the layer, so only the mean of many is a prediction. A state's shares are as the DFT code divides it among the atoms, and another division would give other shares.", "zero_of_the_shifts": "The blank only adds HfO₂ to HfO₂, which should shift nothing, yet its vacuum step lies 0.26 ± 0.05 V from that of the stack with no layer, for an unknown cause. So the zero of these shifts is unsure by about that much, and those from the blank were mostly more negative than the measured ones.", "threshold_shift_of_all_cells_V": {"mean": 0.114, "standard_error": 0.069, "cells": 120, "mean_from_the_stack_with_no_layer": 0.375}, "r2SCAN": {"vacuum_step_hafnia_less_silica_eV": -1.39, "slab_gap_eV": 2.892, "highest_filled_state_shares": {"Si": 0.02, "O": 0.96, "Hf": 0.0, "Sn": 0.01, "Ga": 0.0}, "lowest_empty_state_shares": {"Si": 0.02, "O": 0.58, "Hf": 0.06, "Sn": 0.3, "Ga": 0.03}, "threshold_shift_V": -0.585, "largest_force_left_eV_per_angstrom": 0.102, "dopants": {"Ga": {"effective_coordination_number": 3.9, "oxygen_bond_angstrom": 1.884, "share_of_its_oxygens_on_Si": 0.43, "share_of_its_oxygens_on_Hf": 0.43}, "Sn": {"effective_coordination_number": 5.27, "oxygen_bond_angstrom": 2.05, "share_of_its_oxygens_on_Si": 0.41, "share_of_its_oxygens_on_Hf": 0.69}}, "Si_O_Si_bridges": 41, "oxygens_on_one_Si": 14, "O_O_bonds": 0}, "structure_from_the_learned_potentials": {"cell_angstrom": [10.5, 10.5, 29.0], "elements": "Si Si O O O Si O Si Si O O Si O O Si O O O O O O Si O O Si Si Si Si O O O Si O O O O Si O Si O O O O O Si O O O Si O O Si O Si O O Si O O O Si O Si O O O O O Si O Si O O O O Hf O Hf O Hf O O Hf O Hf Hf O O Hf O O O Hf O Hf O Hf O O O Hf O Hf O Hf Hf O Hf O O O O O O O O O O O O Hf O O O O Hf Hf O O Hf O O O Hf Hf Hf O Hf O O Hf O O O Sn Ga Sn O O Sn O O O O Sn O Sn Sn O O O O Ga O O O O", "tags": "01101100010001111011011010111101100111011111110010010011101000001100010021211111222212222112121221111122111221211121212122121212122221222111221111111111111111111111111", "positions_angstrom": [[5.265, 9.789, 6.114], [7.438, 5.844, 9.197], [9.643, 5.852, 14.411], [4.364, 3.748, 6.519], [8.521, 5.15, 10.235], [0.62, 6.166, 13.861], [2.082, 4.79, 7.17], [4.171, 7.804, 8.128], [0.012, 1.104, 6.841], [4.602, 9.712, 11.543], [4.382, 6.175, 7.847], [0.307, 8.926, 5.85], [2.952, 1.602, 7.324], [10.305, 0.849, 12.358], [8.381, 9.496, 10.42], [8.046, 2.021, 12.261], [5.68, 7.911, 13.169], [5.263, 8.869, 7.492], [8.158, 2.702, 9.197], [9.062, 0.449, 10.276], [6.665, 4.502, 8.64], [3.289, 9.582, 10.53], [1.808, 2.922, 9.064], [0.81, 10.486, 5.953], [0.286, 0.796, 13.833], [8.231, 9.89, 6.087], [1.699, 8.746, 12.889], [4.315, 7.332, 13.78], [1.448, 4.995, 13.113], [10.03, 5.417, 18.251], [0.596, 0.721, 8.339], [6.532, 2.556, 12.328], [1.407, 6.321, 15.333], [3.448, 6.298, 5.478], [4.139, 8.991, 5.188], [6.845, 9.582, 9.872], [2.788, 2.072, 13.5], [6.067, 2.91, 10.829], [2.056, 1.378, 8.657], [1.943, 9.137, 11.35], [9.301, 8.387, 9.643], [0.949, 9.793, 13.998], [6.425, 6.777, 10.037], [2.902, 0.686, 12.757], [9.292, 3.834, 9.695], [3.271, 3.332, 12.584], [1.498, 8.148, 5.059], [10.365, 4.466, 8.646], [9.301, 1.605, 11.347], [6.758, 9.815, 5.428], [2.825, 8.132, 7.269], [6.534, 3.045, 9.282], [8.307, 6.558, 7.939], [2.994, 7.885, 5.662], [3.843, 8.294, 9.651], [2.887, 0.396, 9.67], [3.056, 4.809, 13.248], [8.932, 0.849, 6.478], [8.092, 8.915, 11.922], [9.318, 9.075, 5.16], [3.603, 5.219, 6.739], [0.397, 2.699, 6.731], [4.455, 2.186, 7.126], [5.073, 0.924, 6.289], [3.834, 6.119, 12.738], [10.045, 2.946, 10.828], [5.297, 2.321, 8.525], [10.45, 8.149, 7.268], [1.056, 3.74, 7.839], [3.124, 8.458, 13.57], [9.045, 8.014, 8.098], [8.076, 9.159, 7.52], [2.15, 5.696, 23.882], [1.88, 6.376, 17.944], [9.146, 5.696, 23.878], [0.343, 9.644, 16.264], [3.614, 1.997, 14.887], [4.02, 5.979, 19.841], [7.36, 4.663, 18.351], [7.449, 0.801, 19.82], [9.139, 2.886, 23.938], [2.145, 0.445, 23.888], [0.397, 1.737, 23.516], [0.401, 0.484, 21.932], [9.042, 3.478, 18.59], [9.152, 9.575, 22.418], [9.151, 0.447, 23.889], [0.396, 3.21, 22.129], [3.898, 6.985, 23.514], [4.077, 9.951, 18.095], [9.709, 7.963, 16.6], [5.647, 8.135, 23.941], [7.432, 5.983, 19.85], [5.643, 0.445, 23.874], [2.419, 8.405, 18.636], [7.406, 0.478, 21.932], [2.149, 4.323, 22.41], [9.111, 4.552, 20.327], [2.128, 4.64, 20.18], [1.984, 3.928, 16.708], [5.772, 3.301, 18.478], [5.564, 9.834, 20.26], [9.143, 4.321, 22.412], [7.384, 5.732, 21.932], [0.505, 6.288, 19.854], [3.937, 0.753, 19.804], [9.63, 3.777, 16.374], [5.641, 4.325, 22.414], [2.15, 2.888, 23.938], [4.193, 7.348, 18.121], [2.148, 8.138, 23.94], [0.45, 8.138, 18.957], [2.194, 9.886, 20.082], [0.458, 2.466, 18.286], [7.402, 8.456, 22.129], [2.132, 8.879, 16.606], [5.643, 5.693, 23.892], [9.149, 9.898, 20.283], [3.886, 0.476, 21.926], [10.21, 10.36, 17.978], [5.649, 9.567, 22.411], [5.64, 2.886, 23.938], [3.944, 2.164, 18.276], [3.899, 8.452, 22.121], [7.381, 7.374, 18.218], [3.893, 1.736, 23.508], [2.379, 3.347, 18.656], [3.895, 3.2, 22.113], [5.585, 4.551, 20.253], [7.397, 6.985, 23.516], [0.401, 8.456, 22.119], [0.402, 5.733, 21.927], [7.39, 3.206, 22.119], [0.353, 0.794, 19.785], [0.401, 6.989, 23.51], [2.15, 9.574, 22.412], [3.902, 5.729, 21.93], [3.166, 5.808, 16.536], [6.338, 3.848, 13.309], [5.692, 7.114, 20.142], [7.393, 1.739, 23.51], [9.153, 8.136, 23.941], [9.087, 7.14, 20.15], [9.218, 1.922, 20.056], [6.24, 8.322, 11.308], [3.418, 10.359, 16.307], [5.774, 8.572, 18.646], [5.895, 3.356, 16.488], [4.69, 10.028, 15.104], [5.217, 3.152, 14.767], [3.65, 4.578, 14.759], [2.418, 7.188, 20.283], [5.652, 1.463, 13.181], [4.318, 6.962, 15.334], [0.656, 2.508, 16.189], [4.038, 4.725, 18.151], [8.997, 8.604, 18.645], [10.115, 5.899, 16.367], [0.708, 7.488, 12.952], [5.691, 1.846, 20.022], [7.339, 9.892, 18.316], [7.504, 2.162, 18.288], [4.55, 10.434, 13.337], [2.146, 1.851, 20.054], [1.779, 0.815, 16.424], [9.947, 0.863, 15.22], [1.2, 2.188, 14.042]]}, "structure_after_r2SCAN": {"cell_angstrom": [10.5, 10.5, 29.0], "elements": "Si Si O O O Si O Si Si O O Si O O Si O O O O O O Si O O Si Si Si Si O O O Si O O O O Si O Si O O O O O Si O O O Si O O Si O Si O O Si O O O Si O Si O O O O O Si O Si O O O O Hf O Hf O Hf O O Hf O Hf Hf O O Hf O O O Hf O Hf O Hf O O O Hf O Hf O Hf Hf O Hf O O O O O O O O O O O O Hf O O O O Hf Hf O O Hf O O O Hf Hf Hf O Hf O O Hf O O O Sn Ga Sn O O Sn O O O O Sn O Sn Sn O O O O Ga O O O O", "tags": "01101100010001111011011010111101100111011111110010010011101000001100010021211111222212222112121221111122111221211121212122121212122221222111221111111111111111111111111", "positions_angstrom": [[5.265, 9.789, 6.114], [7.45, 5.837, 9.193], [9.843, 5.814, 14.606], [4.364, 3.748, 6.519], [8.519, 5.13, 10.235], [0.806, 6.117, 14.015], [2.082, 4.79, 7.17], [4.171, 7.804, 8.128], [0.012, 1.104, 6.841], [4.656, 9.692, 11.538], [4.382, 6.175, 7.847], [0.307, 8.926, 5.85], [2.952, 1.602, 7.324], [10.371, 0.938, 12.513], [8.464, 9.497, 10.461], [8.1, 2.035, 12.264], [5.77, 7.943, 13.174], [5.263, 8.869, 7.492], [8.166, 2.687, 9.193], [9.21, 0.423, 10.379], [6.665, 4.502, 8.64], [3.322, 9.578, 10.545], [1.814, 2.922, 9.063], [0.81, 10.486, 5.953], [0.431, 0.788, 13.953], [8.231, 9.89, 6.087], [1.812, 8.708, 12.965], [4.446, 7.324, 13.844], [1.616, 4.934, 13.273], [10.363, 5.319, 18.412], [0.596, 0.721, 8.339], [6.581, 2.541, 12.328], [1.644, 6.267, 15.463], [3.448, 6.298, 5.478], [4.139, 8.991, 5.188], [6.927, 9.641, 9.919], [2.956, 2.044, 13.578], [6.096, 2.907, 10.837], [2.056, 1.378, 8.657], [2.018, 9.113, 11.426], [9.334, 8.385, 9.636], [1.062, 9.764, 14.052], [6.447, 6.793, 10.026], [3.021, 0.654, 12.84], [9.299, 3.816, 9.694], [3.417, 3.307, 12.66], [1.498, 8.148, 5.059], [10.365, 4.466, 8.646], [9.392, 1.615, 11.423], [6.758, 9.815, 5.428], [2.825, 8.132, 7.269], [6.544, 3.04, 9.281], [8.307, 6.558, 7.939], [2.994, 7.885, 5.662], [3.846, 8.293, 9.648], [2.875, 0.391, 9.694], [3.228, 4.772, 13.351], [8.932, 0.849, 6.478], [8.163, 8.866, 11.938], [9.318, 9.075, 5.16], [3.603, 5.219, 6.739], [0.397, 2.699, 6.731], [4.455, 2.186, 7.126], [5.073, 0.924, 6.289], [3.959, 6.101, 12.824], [10.081, 2.952, 10.827], [5.297, 2.321, 8.525], [10.45, 8.149, 7.268], [1.056, 3.74, 7.839], [3.244, 8.447, 13.65], [9.045, 8.014, 8.098], [8.076, 9.159, 7.52], [2.487, 5.584, 24.015], [2.193, 6.318, 18.052], [9.482, 5.584, 24.012], [0.608, 9.594, 16.377], [3.796, 1.977, 14.953], [4.36, 5.877, 19.975], [7.69, 4.568, 18.454], [7.787, 0.712, 19.952], [9.476, 2.774, 24.071], [2.481, 0.333, 24.021], [0.734, 1.625, 23.649], [0.737, 0.372, 22.066], [9.37, 3.376, 18.716], [9.489, 9.463, 22.552], [9.487, 0.335, 24.023], [0.733, 3.098, 22.263], [4.234, 6.874, 23.647], [4.389, 9.865, 18.204], [10.01, 7.893, 16.772], [5.984, 8.024, 24.074], [7.77, 5.865, 19.986], [5.98, 0.333, 24.008], [2.74, 8.321, 18.756], [7.742, 0.366, 22.065], [2.485, 4.211, 22.544], [9.415, 4.439, 20.459], [2.457, 4.546, 20.305], [2.29, 3.855, 16.835], [6.1, 3.2, 18.568], [5.88, 9.728, 20.389], [9.48, 4.209, 22.546], [7.72, 5.62, 22.065], [0.846, 6.201, 20.011], [4.264, 0.662, 19.936], [9.939, 3.704, 16.529], [5.977, 4.214, 22.548], [2.487, 2.776, 24.072], [4.524, 7.267, 18.256], [2.484, 8.026, 24.073], [0.779, 8.046, 19.133], [2.532, 9.793, 20.212], [0.794, 2.361, 18.407], [7.739, 8.344, 22.262], [2.391, 8.814, 16.738], [5.98, 5.582, 24.026], [9.487, 9.802, 20.421], [4.222, 0.364, 22.06], [10.547, 10.27, 18.124], [5.985, 9.455, 22.544], [5.977, 2.774, 24.072], [4.261, 2.069, 18.407], [4.236, 8.34, 22.254], [7.713, 7.274, 18.369], [4.229, 1.624, 23.641], [2.704, 3.254, 18.784], [4.232, 3.088, 22.247], [5.918, 4.439, 20.365], [7.734, 6.873, 23.649], [0.737, 8.344, 22.252], [0.739, 5.621, 22.06], [7.727, 3.094, 22.253], [0.692, 0.702, 19.932], [0.737, 6.878, 23.643], [2.486, 9.462, 22.546], [4.239, 5.617, 22.063], [3.448, 5.737, 16.645], [6.41, 3.82, 13.332], [6.028, 7.011, 20.285], [7.73, 1.627, 23.643], [9.49, 8.024, 24.075], [9.411, 7.033, 20.298], [9.553, 1.822, 20.18], [6.306, 8.33, 11.3], [3.696, 10.248, 16.424], [6.11, 8.47, 18.79], [6.158, 3.242, 16.56], [4.886, 10.001, 15.128], [5.413, 3.089, 14.853], [3.882, 4.54, 14.842], [2.764, 7.094, 20.401], [5.754, 1.417, 13.184], [4.502, 6.951, 15.397], [0.963, 2.443, 16.313], [4.348, 4.644, 18.26], [9.335, 8.502, 18.799], [10.394, 5.838, 16.538], [0.862, 7.422, 13.076], [6.026, 1.744, 20.126], [7.672, 9.79, 18.471], [7.836, 2.063, 18.401], [4.668, 10.378, 13.363], [2.476, 1.768, 20.192], [2.059, 0.734, 16.495], [10.186, 0.83, 15.398], [1.383, 2.158, 14.164]]}, "run_times": ["melt and quench of 2 cells with the learned potential PET-MAD, 64 runs (167 atoms): 2,105 to 6,058 s each on 4 vCPUs (AMD EPYC, Intel Xeon).", "r²SCAN relaxation, 128 runs (167 atoms): 113 to 1,350 s each on 16 vCPUs (AMD EPYC, Intel Xeon).", "HSE06 single point, 4 runs (167 atoms): 551 to 1,048 s each on 16 vCPUs (Intel Xeon)."]}